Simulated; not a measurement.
{"series": "Capture at the levels of F_O–P_Si in α-quartz SiO₂", "what_changes": "the charge", "about": "These values are gathered from the members' own records, and the series may have further members that aren't given here. A pair of members is compared in the methods that have both. The methods disagree on it if two put it in opposite orders, each by more than any stated margin, and it's otherwise too close to tell if one is within that margin. Signs are counted likewise. A percentage is null where the mean size is within the margin. Agreement between methods doesn't show that they're right.", "quantities": [{"quantity": "the level above the valence band, in eV", "methods_and_checks": ["DFT, in supercells of 120 to 224 sites, with the screened hybrid HSE06, r²SCAN with 1/ε∞ of exact exchange (DD-r²SCAN), the middle-range hybrid HISS and plain r²SCAN. Each has its own band edges and its own curves, along the line between the two charges' minima. A small v is a vacancy. HSE06's levels passed their lab check, missing 55 measured ones, mostly in Si, Ge and GaN, by 0.13 eV on average (10% of the gap), while HISS's and r²SCAN's failed it. HSE06's differences within a host missed by 0.14 eV, nearly their own mean size, its only three in oxides were about 0.4 eV too shallow, and no gate oxide or silicon nitride was checked."], "members": [{"member": "(+1/0)", "note": "+1 is never the stable charge. Its own record has further notes. In F_O–P_Si(+1), P has left its site. In F_O–P_Si(0), P has left its site.", "HSE06": 2.74, "DD-r²SCAN": 4.58, "HISS": 3.5, "r²SCAN": 1.98}, {"member": "(-1/-2)", "note": "-1 is never the stable charge. Its own record has further notes. In F_O–P_Si(-2), F has left its site.", "HSE06": 6.48, "DD-r²SCAN": 8.56, "HISS": 7.38, "r²SCAN": 5.62}], "agreement": {"margin": 0.03, "all methods": {"on_each_member's_sign": {"disagree": 0}, "on_each_pair's_order": {"disagree": 0}}, "DD-r²SCAN against HSE06": {"on_each_member's_sign": {"disagree": 0}, "on_each_pair's_order": {"disagree": 0}, "mean_difference": 1.96, "mean_absolute_difference_as_percent_of_the_mean_size": 42.5, "mean_absolute_difference_in_changes_between_members_as_percent_of_their_mean_size": 6.4}, "HISS against HSE06": {"on_each_member's_sign": {"disagree": 0}, "on_each_pair's_order": {"disagree": 0}, "mean_difference": 0.83, "mean_absolute_difference_as_percent_of_the_mean_size": 18.0, "mean_absolute_difference_in_changes_between_members_as_percent_of_their_mean_size": 3.7}, "r²SCAN against HSE06": {"on_each_member's_sign": {"disagree": 0}, "on_each_pair's_order": {"disagree": 0}, "mean_difference": -0.81, "mean_absolute_difference_as_percent_of_the_mean_size": 17.6, "mean_absolute_difference_in_changes_between_members_as_percent_of_their_mean_size": 2.7}}}, {"quantity": "the mean of the two charges' relaxation energies, in eV", "methods_and_checks": ["DFT, in supercells of 120 to 224 sites, with the screened hybrid HSE06, r²SCAN with 1/ε∞ of exact exchange (DD-r²SCAN), the middle-range hybrid HISS and plain r²SCAN. Each has its own band edges and its own curves, along the line between the two charges' minima. A small v is a vacancy. These missed their lab check: 20 in HSE06, mostly in GaN, were too large by 0.17 eV on average (53% of their mean), as an offset and not a factor, though changes within a host were good to 28%."], "members": [{"member": "(+1/0)", "note": "+1 is never the stable charge. Its own record has further notes. In F_O–P_Si(+1), P has left its site. In F_O–P_Si(0), P has left its site.", "HSE06": 1.77, "DD-r²SCAN": 1.9, "HISS": 1.89, "r²SCAN": 1.71}, {"member": "(-1/-2)", "note": "-1 is never the stable charge. Its own record has further notes. In F_O–P_Si(-2), F has left its site.", "HSE06": 2.26, "DD-r²SCAN": 2.38, "HISS": 2.38, "r²SCAN": 2.15}], "agreement": {"margin": 0.03, "all methods": {"on_each_member's_sign": {"disagree": 0}, "on_each_pair's_order": {"disagree": 0}}, "DD-r²SCAN against HSE06": {"on_each_member's_sign": {"disagree": 0}, "on_each_pair's_order": {"disagree": 0}, "mean_difference": 0.125, "mean_absolute_difference_as_percent_of_the_mean_size": 6.2}, "HISS against HSE06": {"on_each_member's_sign": {"disagree": 0}, "on_each_pair's_order": {"disagree": 0}, "mean_difference": 0.12, "mean_absolute_difference_as_percent_of_the_mean_size": 6.0, "mean_absolute_difference_in_changes_between_members_as_percent_of_their_mean_size": 0.0}, "r²SCAN against HSE06": {"on_each_member's_sign": {"disagree": 0}, "on_each_pair's_order": {"disagree": 0}, "mean_difference": -0.085, "mean_absolute_difference_as_percent_of_the_mean_size": 4.2, "mean_absolute_difference_in_changes_between_members_as_percent_of_their_mean_size": 10.2}}}, {"quantity": "the classical barrier to capturing an electron, in eV, where the level is in the gap and the curves give one under 2.5", "methods_and_checks": ["DFT, in supercells of 120 to 224 sites, with the screened hybrid HSE06, r²SCAN with 1/ε∞ of exact exchange (DD-r²SCAN), the middle-range hybrid HISS and plain r²SCAN. Each has its own band edges and its own curves, along the line between the two charges' minima. A small v is a vacancy. These missed their lab check: half of 16 in HSE06 were 0.12 to 2.3 eV where the measured activation energy is under 0.09, so a high one doesn't show that the real capture is slow."], "members": [{"member": "(+1/0)", "note": "+1 is never the stable charge. Its own record has further notes. In F_O–P_Si(+1), P has left its site. In F_O–P_Si(0), P has left its site."}, {"member": "(-1/-2)", "note": "-1 is never the stable charge. Its own record has further notes. In F_O–P_Si(-2), F has left its site.", "DD-r²SCAN": 0.0}]}]}